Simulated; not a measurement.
{"formula": "AcPdSbH", "space_group": "P3m1", "property": "plasma frequency and Fermi velocity", "method": {"name": "r²SCAN", "program": "The DFT code and BoltzTraP2 26.3.1", "known_error": "In our tests on 28 metals, its plasma frequencies missed the measured ones by 13% in the median and were mostly too high, most of all in the magnets Fe and FeSn, at 1.7 and 2.6 times the measured."}, "notes": ["BoltzTraP2 interpolated the bands from 284 irreducible k-points. The sums over the Fermi surface are at 300 K, without spin–orbit coupling. The plasma frequency is Drude's, unscreened. All electrons are taken to have one mean free path λ, which isn't calculated. Correlations that make electrons heavier are left out."], "structure": {"cell": {"a": 4.665, "c": 4.474}, "sites": [["Ac", "1a", 0, 0, 0], ["Pd", "1b", "1/3", "2/3", 0.4451], ["Sb", "1c", "2/3", "1/3", 0.5173], ["H", "1b", "1/3", "2/3", 0.0586]], "relaxed_in": "r²SCAN", "starting_structure": "a calculated one from the Alexandria database"}, "values": {"plasma_frequency_eV": 3.88, "rms_fermi_velocity_1e5_m_per_s": 7.1, "resistivity_times_mean_free_path_1e-16_ohm_m2": 23.8, "lowest_plasma_frequency_eV": 3.12, "highest_plasma_frequency_eV": 5.06, "resistivity_times_mean_free_path_along_best_axis_1e-16_ohm_m2": 14.2, "resistivity_times_mean_free_path_along_worst_axis_1e-16_ohm_m2": 36.0}, "ground_state": {"method": "r²SCAN", "program": "dft", "energy_above_hull_meV_per_atom": 0, "magnetic_order": "none"}, "notes_on_the_results": {"notes": ["The plasma frequency is 3.12 eV in the ab plane and 5.06 along c, with a root mean square of 3.88. On their own k-mesh, these sums have 0.24 states per eV and atom at the Fermi level.", "The resistivity times λ is 36.0 × 10⁻¹⁶ Ω m² in the ab plane and 14.2 along c, with a harmonic mean of 23.8."]}, "run_times": {"this_property": ["r²SCAN single point with band energies, 3 runs (4 atoms, 675 k-points): from 11 s (bands at 119 k-points) to 18 s (bands at 320 k-points) on 4 vCPUs (AMD EPYC), summing to 45 s.", "BoltzTraP2, band interpolation and Boltzmann transport, 2 runs (4 atoms, 3 bands): 6 s (284 irreducible k-points) and 8 s (119 irreducible k-points) on 4 vCPUs (AMD EPYC).", "Together these used 3.9 vCPU-minutes."]}}